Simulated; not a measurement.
{"formula": "BaSnVF6", "space_group": "P1", "property": "electric field gradients and quadrupole couplings", "method": {"name": "r²SCAN+U (U = 1 eV on V)", "program": "dft", "known_error": "In our tests on 74 crystals, none a known magnet or with a U, 83 quadrupole couplings lay typically 10% from the measured ones, but small ones can be far off, and in four salts with nearly degenerate d orbitals Fe's Mössbauer splittings were mostly 1.6 to 3 times too large."}, "notes": ["The gradients are for atoms at rest. Vzz is the tensor's principal value of largest size. A coupling is the size of eQVzz/h, for the isotope's tabulated quadrupole moment Q (Stone, IAEA, INDC(NDS)-0833, 2021). A site's number counts its element's sites in the structure's order.", "Spin–orbit coupling is left out, which can move the gradients at and beside Sn. In our tests it moved some heavy elements' by next to nothing, and Bi's in Bi₂Se₃ by over half.", "The gradients are those of the magnetic state, whose order, uneven filling of the orbitals or slight distortion can give a site a gradient or an asymmetry that the structure's symmetry forbids. Where it makes a site's atoms differ, the largest is given. An NQR line leaves out the hyperfine field of that order, which would split it.", "The remaining notes are on the crystal's structure and ground state.", "In our tests on five chlorides and bromides, the gap in r²SCAN with a U was up to 1.5 eV too narrow. We have tested no fluoride, whose gap may be several eV too narrow.", "r²SCAN+U can choose the wrong magnetic order, or give one to a crystal that really has none."], "caution": "Some of these results are doubtful; see the notes after them.", "values": {"sites": {"Ba": {"Vzz_1e21_V_per_m2": -5.36, "asymmetry": 0.28, "isotope": "137Ba", "quadrupole_coupling_size_MHz": 30.6, "highest_NQR_line_MHz": 15.5}, "Sn": {"Vzz_1e21_V_per_m2": -17.4, "asymmetry": 0.42}, "V": {"Vzz_1e21_V_per_m2": -1.59, "asymmetry": 1.0, "isotope": "51V", "quadrupole_coupling_size_MHz": 2.0, "highest_NQR_line_MHz": 0.382}, "F1": {"Vzz_1e21_V_per_m2": 7.61, "asymmetry": 0.66}, "F2": {"Vzz_1e21_V_per_m2": -6.26, "asymmetry": 0.59}, "F3": {"Vzz_1e21_V_per_m2": -3.52, "asymmetry": 0.44}, "F4": {"Vzz_1e21_V_per_m2": 5.91, "asymmetry": 0.83}, "F5": {"Vzz_1e21_V_per_m2": 2.56, "asymmetry": 0.95}, "F6": {"Vzz_1e21_V_per_m2": 3.38, "asymmetry": 0.87}}}, "structure": {"cell": {"a": 4.903, "b": 5.563, "c": 5.716, "alpha": 62.81, "beta": 86.71, "gamma": 82.53}, "sites": [["Ba", "1a", 0, 0, 0], ["Sn", "1a", 0.435, 0.3282, 0.3649], ["V", "1a", 0.7036, 0.6848, 0.6215], ["F", "1a", 0.0441, 0.4968, 0.5061], ["F", "1a", 0.3715, 0.9191, 0.689], ["F", "1a", 0.5175, 0.803, 0.2584], ["F", "1a", 0.5447, 0.3201, 0.7278], ["F", "1a", 0.8524, 0.0563, 0.4639], ["F", "1a", 0.892, 0.5441, 0.9751]], "relaxed_in": "r²SCAN+U (U = 1 eV on V)", "starting_structure": "a calculated one from the Alexandria database"}, "ground_state": {"method": "r²SCAN+U", "program": "dft", "energy_above_hull_meV_per_atom": 107, "magnetic_order": "ferromagnetic", "kind_of_order_is_decided_in_this_method": false}, "notes_on_the_results": {"notes": ["By Löwdin's projections, V's d orbitals hold 3.51 electrons, and dxy + dx²−y² − (dxz + dyz)/2 − dz² is −0.02, with z along the axis of Vzz. These counts move charge from anions to cations, so they compare only between sites with like neighbours, and to about 0.03 electron. A positive imbalance makes Vzz more positive, but uneven p orbitals, which aren't counted, often outweigh it.", "Where the asymmetry is near 1, Vzz's sign and axis say little.", "The remaining notes are on the crystal's structure and ground state.", "The magnetic order is undecided, since the lowest states are too close to rank with confidence."]}, "run_times": {"this_property": ["r²SCAN+U single point with electric field gradients (9 atoms, 336 k-points, spin-polarised): 36 s on 16 vCPUs (AMD EPYC).", "r²SCAN+U single point (9 atoms, 336 k-points, spin-polarised): 48 s on 16 vCPUs (AMD EPYC).", "Together these used 22 vCPU-minutes."]}}